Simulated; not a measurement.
{"series": "Short-range repulsion between Fe and another atom", "what_changes": "the other atom's element", "about": "These values are gathered from the members' own records, and the series may have further members that aren't given here. A pair of members is compared in the methods that have both. The methods disagree on it if two put it in opposite orders, each by more than any stated margin, and it's otherwise too close to tell if one is within that margin. Signs are counted likewise. A percentage is null where the mean size is within the margin. Agreement between methods doesn't show that they're right.", "quantities": [{"quantity": "the closest approach at 10 eV, in Å", "methods_and_checks": [{"for": ["H", "He", "Li", "Be", "B", "C", "N", "O", "F", "Ne", "Na", "Mg", "Al", "Si", "P", "S", "Cl", "Ar", "K", "Ca", "Sc", "Ti", "V", "Cr", "Mn", "Fe", "Co", "Ni", "Cu", "Ga", "Ge", "As", "Se", "Br", "Kr", "Rb", "Sr", "Y", "Zr", "Nb", "Mo", "Ru", "Rh", "Pd", "Ag", "Cd", "In", "Sn", "Sb", "Te", "I", "Xe", "Cs", "Ba", "La", "Lu", "Hf", "Ta", "W", "Re", "Os", "Ir", "Pt", "Au", "Hg", "Tl", "Pb", "Bi"], "about": "All-electron calculations in PySCF, spin-unrestricted, with scalar relativity (spin-free X2C), Gaussian nuclei, density fitting and no spin–orbit coupling. The basis is Dyall's uncontracted all-electron triple-zeta one, to which we added even-tempered diffuse functions, and d and f functions in its gaps. It has no counterpoise correction. Of the functionals, r²SCAN is the main one, and only ωB97M-V has a term for dispersion. At each distance r²SCAN searched the spins and the numbers of filled σ, π, δ and φ orbitals, in the like double-zeta basis, with real orbitals and the symmetry C2v. It moved one electron at a time, tried the neighbouring distances' configurations and orbitals, and tried opposite spins on the two atoms. The other methods ranked up to twelve of its configurations within 2 eV of its lowest, in that basis. Its own lowest few and each of theirs were then run in the triple-zeta basis, where each method gives its lowest. They all start from r²SCAN's orbitals, so they can miss a state that it puts higher or lacks, as where Hartree–Fock would part the two spins further, or slide into another of the same symmetry. No solution's stability was tested, so one may be a saddle point, and too high. For each free atom, up to eight within 2 eV were run in every method. A d-block atom was also run from every high-spin filling of its s and d orbitals, and of their hybrids. Under about 100 eV, Hartree–Fock then made a like search of its own for the pair, and gives the lower of its two results. MP2 and CCSD(T) weren't run on that search's states. The turning point of a head-on collision with that energy in the centre-of-mass frame, by interpolating each method's energies. MP2 and CCSD(T) freeze the inner shells of heavy pairs. Hartree–Fock has no correlation, so it's also tallied apart. Pairs of noble gases missed our check against 26 curves of 14 pairs, which were fitted to the scattering of fast beams between 1954 and 1974, and mostly come from one review (Leonas, Sov. Phys. Usp. 15, 266 (1973)). At the middles of those curves, from 0.4 to 78 eV, r²SCAN's closest approach is off by a mean 5.4% (the mark was 5%, the signed mean is +3.7% and the worst 13%), CCSD(T)'s by 5.4% and the ZBL formula's by 9.7%. In its changes between pairs, of a mean 0.61 Å, r²SCAN is off by 21% (the mark was a third), with the right sign in 219 of the 222 over 0.1 Å. Other pairs are unchecked."}, {"for": ["Tc"], "about": "All-electron calculations in PySCF, spin-unrestricted, with scalar relativity (spin-free X2C), Gaussian nuclei, density fitting and no spin–orbit coupling. The basis is Dyall's uncontracted all-electron triple-zeta one, to which we added even-tempered diffuse functions, and d and f functions in its gaps. It has no counterpoise correction. Of the functionals, r²SCAN is the main one, and only ωB97M-V has a term for dispersion. At each distance r²SCAN searched the spins and the numbers of filled σ, π, δ and φ orbitals, in the like double-zeta basis, with real orbitals and the symmetry C2v. It moved one electron at a time, tried the neighbouring distances' configurations and orbitals, and tried opposite spins on the two atoms. The other methods ranked up to twelve of its configurations within 2 eV of its lowest, in that basis. Its own lowest few and each of theirs were then run in the triple-zeta basis, where each method gives its lowest. They all start from r²SCAN's orbitals, so they can miss a state that it puts higher or lacks, as where Hartree–Fock would part the two spins further, or slide into another of the same symmetry. No solution's stability was tested, so one may be a saddle point, and too high. For each free atom, up to eight within 2 eV were run in every method. A d-block atom was also run from every high-spin filling of its s and d orbitals, and of their hybrids. Under about 100 eV, Hartree–Fock then made a like search of its own for the pair, and gives the lower of its two results. MP2 and CCSD(T) weren't run on that search's states. Since r²SCAN doesn't keep Tc's d⁵s², every method, with MP2 and CCSD(T), was also run under about 15 eV from the free atoms' Hartree–Fock orbitals, with Tc in that state and any spins opposed, and gives its lowest result. The turning point of a head-on collision with that energy in the centre-of-mass frame, by interpolating each method's energies. MP2 and CCSD(T) freeze the inner shells of heavy pairs. Hartree–Fock has no correlation, so it's also tallied apart. Pairs of noble gases missed our check against 26 curves of 14 pairs, which were fitted to the scattering of fast beams between 1954 and 1974, and mostly come from one review (Leonas, Sov. Phys. Usp. 15, 266 (1973)). At the middles of those curves, from 0.4 to 78 eV, r²SCAN's closest approach is off by a mean 5.4% (the mark was 5%, the signed mean is +3.7% and the worst 13%), CCSD(T)'s by 5.4% and the ZBL formula's by 9.7%. In its changes between pairs, of a mean 0.61 Å, r²SCAN is off by 21% (the mark was a third), with the right sign in 219 of the 222 over 0.1 Å. Other pairs are unchecked."}], "members": [{"member": "H", "r²SCAN": 0.806, "LDA": 0.79, "PBE0": 0.807, "ωB97M-V": 0.807, "Hartree–Fock": 0.86, "MP2": 0.804, "CCSD(T)": 0.81}, {"member": "He", "r²SCAN": 0.993, "LDA": 0.957, "PBE0": 0.994, "ωB97M-V": 0.996, "Hartree–Fock": 1.073, "MP2": 0.996, "CCSD(T)": 1.005}, {"member": "Li", "r²SCAN": 1.066, "LDA": 1.025, "PBE0": 1.073, "ωB97M-V": 1.074, "Hartree–Fock": 1.163, "MP2": 1.06, "CCSD(T)": 1.078}, {"member": "Be", "r²SCAN": 1.096, "LDA": 1.059, "PBE0": 1.111, "ωB97M-V": 1.119, "Hartree–Fock": 1.23, "MP2": 1.103, "CCSD(T)": 1.127}, {"member": "B", "r²SCAN": 1.049, "LDA": 1.018, "PBE0": 1.057, "ωB97M-V": 1.058, "Hartree–Fock": 1.158, "MP2": 1.031, "CCSD(T)": 1.066}, {"member": "C", "r²SCAN": 1.023, "LDA": 0.997, "PBE0": 1.028, "ωB97M-V": 1.031, "Hartree–Fock": 1.13, "MP2": 1.003, "CCSD(T)": 1.036}, {"member": "N", "r²SCAN": 1.045, "LDA": 1.012, "PBE0": 1.05, "ωB97M-V": 1.052, "Hartree–Fock": 1.183, "MP2": 1.03, "CCSD(T)": 1.057}, {"member": "O", "r²SCAN": 1.082, "LDA": 1.047, "PBE0": 1.091, "ωB97M-V": 1.093, "Hartree–Fock": 1.171, "MP2": 1.072, "CCSD(T)": 1.092}, {"member": "F", "r²SCAN": 1.144, "LDA": 1.122, "PBE0": 1.151, "ωB97M-V": 1.153, "Hartree–Fock": 1.207, "MP2": 1.153, "CCSD(T)": 1.158}, {"member": "Ne", "r²SCAN": 1.316, "LDA": 1.29, "PBE0": 1.323, "ωB97M-V": 1.327, "Hartree–Fock": 1.352, "MP2": 1.332, "CCSD(T)": 1.329}, {"member": "Na", "r²SCAN": 1.375, "LDA": 1.339, "PBE0": 1.382, "ωB97M-V": 1.383, "Hartree–Fock": 1.466, "MP2": 1.381, "CCSD(T)": 1.386}, {"member": "Mg", "r²SCAN": 1.405, "LDA": 1.371, "PBE0": 1.425, "ωB97M-V": 1.434, "Hartree–Fock": 1.507, "MP2": 1.421, "CCSD(T)": 1.436}, {"member": "Al", "r²SCAN": 1.368, "LDA": 1.334, "PBE0": 1.388, "ωB97M-V": 1.394, "Hartree–Fock": 1.488, "MP2": 1.344, "CCSD(T)": 1.4}, {"member": "Si", "r²SCAN": 1.338, "LDA": 1.301, "PBE0": 1.353, "ωB97M-V": 1.354, "Hartree–Fock": 1.467, "MP2": 1.305, "CCSD(T)": 1.355}, {"member": "P", "r²SCAN": 1.337, "LDA": 1.297, "PBE0": 1.349, "ωB97M-V": 1.347, "Hartree–Fock": 1.461, "MP2": 1.316, "CCSD(T)": 1.349}, {"member": "S", "r²SCAN": 1.327, "LDA": 1.293, "PBE0": 1.339, "ωB97M-V": 1.342, "Hartree–Fock": 1.426, "MP2": 1.314, "CCSD(T)": 1.347}, {"member": "Cl", "r²SCAN": 1.348, "LDA": 1.318, "PBE0": 1.358, "ωB97M-V": 1.363, "Hartree–Fock": 1.448, "MP2": 1.347, "CCSD(T)": 1.367}, {"member": "Ar", "r²SCAN": 1.47, "LDA": 1.425, "PBE0": 1.485, "ωB97M-V": 1.492, "Hartree–Fock": 1.583, "MP2": 1.466, "CCSD(T)": 1.504}, {"member": "K", "r²SCAN": 1.427, "LDA": 1.374, "PBE0": 1.448, "ωB97M-V": 1.455, "Hartree–Fock": 1.617, "MP2": 1.417, "CCSD(T)": 1.469}, {"member": "Ca", "r²SCAN": 1.345, "LDA": 1.295, "PBE0": 1.37, "ωB97M-V": 1.386, "Hartree–Fock": 1.595, "MP2": 1.28, "CCSD(T)": 1.394}, {"member": "Sc", "r²SCAN": 1.251, "LDA": 1.213, "PBE0": 1.269, "ωB97M-V": 1.281, "Hartree–Fock": 1.508, "MP2": 1.198, "CCSD(T)": 1.278}, {"member": "Ti", "r²SCAN": 1.215, "LDA": 1.175, "PBE0": 1.228, "ωB97M-V": 1.239, "Hartree–Fock": 1.479, "MP2": 1.153, "CCSD(T)": 1.228}, {"member": "V", "r²SCAN": 1.226, "LDA": 1.185, "PBE0": 1.243, "ωB97M-V": 1.248, "Hartree–Fock": 1.484, "MP2": 1.137, "CCSD(T)": 1.241}, {"member": "Cr", "r²SCAN": 1.257, "LDA": 1.208, "PBE0": 1.277, "ωB97M-V": 1.281, "Hartree–Fock": 1.517, "MP2": 1.172, "CCSD(T)": 1.271}, {"member": "Mn", "r²SCAN": 1.282, "LDA": 1.224, "PBE0": 1.317, "ωB97M-V": 1.331, "Hartree–Fock": 1.603, "MP2": 1.198, "CCSD(T)": 1.321}, {"member": "Fe", "r²SCAN": 1.292, "LDA": 1.229, "PBE0": 1.32, "ωB97M-V": 1.336, "Hartree–Fock": 1.572, "MP2": 1.186, "CCSD(T)": 1.312}, {"member": "Co", "r²SCAN": 1.314, "LDA": 1.26, "PBE0": 1.344, "ωB97M-V": 1.358, "Hartree–Fock": 1.549, "MP2": 1.218, "CCSD(T)": 1.348}, {"member": "Ni", "r²SCAN": 1.341, "LDA": 1.301, "PBE0": 1.366, "ωB97M-V": 1.378, "Hartree–Fock": 1.538, "MP2": 1.334, "CCSD(T)": 1.369}, {"member": "Cu", "r²SCAN": 1.406, "LDA": 1.381, "PBE0": 1.428, "ωB97M-V": 1.437, "Hartree–Fock": 1.506, "MP2": 1.434, "CCSD(T)": 1.434}, {"member": "Ga", "r²SCAN": 1.458, "LDA": 1.431, "PBE0": 1.48, "ωB97M-V": 1.489, "Hartree–Fock": 1.568, "MP2": 1.464, "CCSD(T)": 1.492}, {"member": "Ge", "r²SCAN": 1.444, "LDA": 1.408, "PBE0": 1.461, "ωB97M-V": 1.467, "Hartree–Fock": 1.555, "MP2": 1.461, "CCSD(T)": 1.467}, {"member": "As", "r²SCAN": 1.448, "LDA": 1.408, "PBE0": 1.463, "ωB97M-V": 1.466, "Hartree–Fock": 1.57, "MP2": 1.478, "CCSD(T)": 1.474}, {"member": "Se", "r²SCAN": 1.444, "LDA": 1.411, "PBE0": 1.454, "ωB97M-V": 1.463, "Hartree–Fock": 1.533, "MP2": 1.44, "CCSD(T)": 1.459}, {"member": "Br", "r²SCAN": 1.462, "LDA": 1.433, "PBE0": 1.471, "ωB97M-V": 1.477, "Hartree–Fock": 1.555, "MP2": 1.46, "CCSD(T)": 1.479}, {"member": "Kr", "r²SCAN": 1.576, "LDA": 1.531, "PBE0": 1.589, "ωB97M-V": 1.595, "Hartree–Fock": 1.686, "MP2": 1.561, "CCSD(T)": 1.599}, {"member": "Rb", "r²SCAN": 1.54, "LDA": 1.488, "PBE0": 1.558, "ωB97M-V": 1.563, "Hartree–Fock": 1.717, "MP2": 1.525, "CCSD(T)": 1.574}, {"member": "Sr", "r²SCAN": 1.478, "LDA": 1.428, "PBE0": 1.499, "ωB97M-V": 1.516, "Hartree–Fock": 1.705, "MP2": 1.392, "CCSD(T)": 1.517}, {"member": "Y", "r²SCAN": 1.39, "LDA": 1.35, "PBE0": 1.405, "ωB97M-V": 1.418, "Hartree–Fock": 1.616, "MP2": 1.342, "CCSD(T)": 1.412}, {"member": "Zr", "r²SCAN": 1.349, "LDA": 1.309, "PBE0": 1.358, "ωB97M-V": 1.368, "Hartree–Fock": 1.56, "MP2": 1.288, "CCSD(T)": 1.357}, {"member": "Nb", "r²SCAN": 1.355, "LDA": 1.313, "PBE0": 1.367, "ωB97M-V": 1.371, "Hartree–Fock": 1.567, "MP2": 1.283, "CCSD(T)": 1.359}, {"member": "Mo", "r²SCAN": 1.378, "LDA": 1.33, "PBE0": 1.39, "ωB97M-V": 1.393, "Hartree–Fock": 1.632, "MP2": 1.304, "CCSD(T)": 1.386}, {"member": "Tc", "r²SCAN": 1.379, "LDA": 1.332, "PBE0": 1.39, "ωB97M-V": 1.399, "Hartree–Fock": 1.646, "MP2": 1.308, "CCSD(T)": 1.391}, {"member": "Ru", "r²SCAN": 1.393, "LDA": 1.342, "PBE0": 1.405, "ωB97M-V": 1.409, "Hartree–Fock": 1.608, "MP2": 1.329, "CCSD(T)": 1.398}, {"member": "Rh", "r²SCAN": 1.427, "LDA": 1.38, "PBE0": 1.443, "ωB97M-V": 1.45, "Hartree–Fock": 1.595, "MP2": 1.356, "CCSD(T)": 1.439}, {"member": "Pd", "r²SCAN": 1.481, "LDA": 1.452, "PBE0": 1.503, "ωB97M-V": 1.519, "Hartree–Fock": 1.585, "MP2": 1.499, "CCSD(T)": 1.506}, {"member": "Ag", "r²SCAN": 1.564, "LDA": 1.536, "PBE0": 1.581, "ωB97M-V": 1.591, "Hartree–Fock": 1.643, "MP2": 1.577, "CCSD(T)": 1.583}, {"member": "Cd", "r²SCAN": 1.636, "LDA": 1.607, "PBE0": 1.653, "ωB97M-V": 1.664, "Hartree–Fock": 1.723, "MP2": 1.645, "CCSD(T)": 1.664}, {"member": "In", "r²SCAN": 1.613, "LDA": 1.582, "PBE0": 1.633, "ωB97M-V": 1.643, "Hartree–Fock": 1.714, "MP2": 1.624, "CCSD(T)": 1.645}, {"member": "Sn", "r²SCAN": 1.605, "LDA": 1.563, "PBE0": 1.623, "ωB97M-V": 1.629, "Hartree–Fock": 1.7, "MP2": 1.622, "CCSD(T)": 1.628}, {"member": "Sb", "r²SCAN": 1.605, "LDA": 1.56, "PBE0": 1.62, "ωB97M-V": 1.624, "Hartree–Fock": 1.719, "MP2": 1.636, "CCSD(T)": 1.626}, {"member": "Te", "r²SCAN": 1.59, "LDA": 1.554, "PBE0": 1.596, "ωB97M-V": 1.604, "Hartree–Fock": 1.678, "MP2": 1.597, "CCSD(T)": 1.602}, {"member": "I", "r²SCAN": 1.595, "LDA": 1.563, "PBE0": 1.605, "ωB97M-V": 1.611, "Hartree–Fock": 1.692, "MP2": 1.612, "CCSD(T)": 1.62}, {"member": "Xe", "r²SCAN": 1.685, "LDA": 1.636, "PBE0": 1.698, "ωB97M-V": 1.703, "Hartree–Fock": 1.811, "MP2": 1.683, "CCSD(T)": 1.717}, {"member": "Cs", "r²SCAN": 1.621, "LDA": 1.57, "PBE0": 1.64, "ωB97M-V": 1.646, "Hartree–Fock": 1.821, "MP2": 1.574, "CCSD(T)": 1.652}, {"member": "Ba", "r²SCAN": 1.533, "LDA": 1.486, "PBE0": 1.558, "ωB97M-V": 1.572, "Hartree–Fock": 1.787, "MP2": 1.462, "CCSD(T)": 1.573}, {"member": "La", "r²SCAN": 1.433, "LDA": 1.393, "PBE0": 1.451, "ωB97M-V": 1.458, "Hartree–Fock": 1.682, "MP2": 1.406, "CCSD(T)": 1.467}, {"member": "Lu", "r²SCAN": 1.424, "LDA": 1.384, "PBE0": 1.448, "ωB97M-V": 1.463, "Hartree–Fock": 1.642, "MP2": 1.374, "CCSD(T)": 1.448}, {"member": "Hf", "r²SCAN": 1.389, "LDA": 1.352, "PBE0": 1.406, "ωB97M-V": 1.417, "Hartree–Fock": 1.61, "MP2": 1.341, "CCSD(T)": 1.4}, {"member": "Ta", "r²SCAN": 1.388, "LDA": 1.35, "PBE0": 1.405, "ωB97M-V": 1.415, "Hartree–Fock": 1.602, "MP2": 1.324, "CCSD(T)": 1.397}, {"member": "W", "r²SCAN": 1.412, "LDA": 1.367, "PBE0": 1.43, "ωB97M-V": 1.434, "Hartree–Fock": 1.644, "MP2": 1.332, "CCSD(T)": 1.416}, {"member": "Re", "r²SCAN": 1.425, "LDA": 1.382, "PBE0": 1.447, "ωB97M-V": 1.461, "Hartree–Fock": 1.695, "MP2": 1.385, "CCSD(T)": 1.46}, {"member": "Os", "r²SCAN": 1.434, "LDA": 1.391, "PBE0": 1.452, "ωB97M-V": 1.465, "Hartree–Fock": 1.655, "MP2": 1.405, "CCSD(T)": 1.465}, {"member": "Ir", "r²SCAN": 1.461, "LDA": 1.413, "PBE0": 1.479, "ωB97M-V": 1.49, "Hartree–Fock": 1.63, "MP2": 1.424, "CCSD(T)": 1.494}, {"member": "Pt", "r²SCAN": 1.497, "LDA": 1.467, "PBE0": 1.517, "ωB97M-V": 1.529, "Hartree–Fock": 1.62, "MP2": 1.505, "CCSD(T)": 1.526}, {"member": "Au", "r²SCAN": 1.577, "LDA": 1.551, "PBE0": 1.594, "ωB97M-V": 1.607, "Hartree–Fock": 1.661, "MP2": 1.597, "CCSD(T)": 1.605}, {"member": "Hg", "r²SCAN": 1.68, "LDA": 1.652, "PBE0": 1.697, "ωB97M-V": 1.707, "Hartree–Fock": 1.761, "MP2": 1.695, "CCSD(T)": 1.714}, {"member": "Tl", "r²SCAN": 1.669, "LDA": 1.631, "PBE0": 1.686, "ωB97M-V": 1.695, "Hartree–Fock": 1.757, "MP2": 1.692, "CCSD(T)": 1.694}, {"member": "Pb", "r²SCAN": 1.66, "LDA": 1.618, "PBE0": 1.676, "ωB97M-V": 1.685, "Hartree–Fock": 1.754, "MP2": 1.676, "CCSD(T)": 1.683}, {"member": "Bi", "r²SCAN": 1.668, "LDA": 1.62, "PBE0": 1.68, "ωB97M-V": 1.686, "Hartree–Fock": 1.777, "MP2": 1.682, "CCSD(T)": 1.687}], "agreement": {"margin": 0.005, "all methods but Hartree–Fock": {"on_each_member's_sign": {"agree": 69, "disagree": 0}, "on_each_pair's_order": {"agree": 2134, "disagree": 126, "too_close_to_tell": 86}}, "all methods": {"on_each_member's_sign": {"agree": 69, "disagree": 0}, "on_each_pair's_order": {"agree": 1838, "disagree": 413, "too_close_to_tell": 95}}, "LDA against r²SCAN": {"on_each_member's_sign": {"agree": 69, "disagree": 0}, "on_each_pair's_order": {"agree": 2271, "disagree": 6, "too_close_to_tell": 69}, "mean_difference": -0.0391, "mean_absolute_difference_as_percent_of_the_mean_size": 2.8, "mean_absolute_difference_in_changes_between_members_as_percent_of_their_mean_size": 5.1}, "PBE0 against r²SCAN": {"on_each_member's_sign": {"agree": 69, "disagree": 0}, "on_each_pair's_order": {"agree": 2281, "disagree": 3, "too_close_to_tell": 62}, "mean_difference": 0.0156, "mean_absolute_difference_as_percent_of_the_mean_size": 1.1, "mean_absolute_difference_in_changes_between_members_as_percent_of_their_mean_size": 3.6}, "ωB97M-V against r²SCAN": {"on_each_member's_sign": {"agree": 69, "disagree": 0}, "on_each_pair's_order": {"agree": 2265, "disagree": 9, "too_close_to_tell": 72}, "mean_difference": 0.0232, "mean_absolute_difference_as_percent_of_the_mean_size": 1.7, "mean_absolute_difference_in_changes_between_members_as_percent_of_their_mean_size": 5.8}, "MP2 against r²SCAN": {"on_each_member's_sign": {"agree": 69, "disagree": 0}, "on_each_pair's_order": {"agree": 2175, "disagree": 100, "too_close_to_tell": 71}, "mean_difference": -0.0224, "mean_absolute_difference_as_percent_of_the_mean_size": 2.4, "mean_absolute_difference_in_changes_between_members_as_percent_of_their_mean_size": 20.9}, "CCSD(T) against r²SCAN": {"on_each_member's_sign": {"agree": 69, "disagree": 0}, "on_each_pair's_order": {"agree": 2262, "disagree": 16, "too_close_to_tell": 68}, "mean_difference": 0.0222, "mean_absolute_difference_as_percent_of_the_mean_size": 1.6, "mean_absolute_difference_in_changes_between_members_as_percent_of_their_mean_size": 6.0}, "Hartree–Fock against r²SCAN": {"on_each_member's_sign": {"agree": 69, "disagree": 0}, "on_each_pair's_order": {"agree": 1974, "disagree": 292, "too_close_to_tell": 80}, "mean_difference": 0.155, "mean_absolute_difference_as_percent_of_the_mean_size": 11.1, "mean_absolute_difference_in_changes_between_members_as_percent_of_their_mean_size": 39.3}}}, {"quantity": "the closest approach at 100 eV, in Å", "methods_and_checks": [{"for": ["H", "He", "Li", "Be", "B", "C", "N", "O", "F", "Ne", "Na", "Mg", "Al", "Si", "P", "S", "Cl", "Ar", "K", "Ca", "Sc", "Ti", "V", "Cr", "Mn", "Fe", "Co", "Ni", "Cu", "Ga", "Ge", "As", "Se", "Br", "Kr", "Rb", "Sr", "Y", "Zr", "Nb", "Mo", "Ru", "Rh", "Pd", "Ag", "Cd", "In", "Sn", "Sb", "Te", "I", "Xe", "Cs", "Ba", "La", "Lu", "Hf", "Ta", "W", "Re", "Os", "Ir", "Pt", "Au", "Hg", "Tl", "Pb", "Bi"], "about": "All-electron calculations in PySCF, spin-unrestricted, with scalar relativity (spin-free X2C), Gaussian nuclei, density fitting and no spin–orbit coupling. The basis is Dyall's uncontracted all-electron triple-zeta one, to which we added even-tempered diffuse functions, and d and f functions in its gaps. It has no counterpoise correction. Of the functionals, r²SCAN is the main one, and only ωB97M-V has a term for dispersion. At each distance r²SCAN searched the spins and the numbers of filled σ, π, δ and φ orbitals, in the like double-zeta basis, with real orbitals and the symmetry C2v. It moved one electron at a time, tried the neighbouring distances' configurations and orbitals, and tried opposite spins on the two atoms. The other methods ranked up to twelve of its configurations within 2 eV of its lowest, in that basis. Its own lowest few and each of theirs were then run in the triple-zeta basis, where each method gives its lowest. They all start from r²SCAN's orbitals, so they can miss a state that it puts higher or lacks, as where Hartree–Fock would part the two spins further, or slide into another of the same symmetry. No solution's stability was tested, so one may be a saddle point, and too high. For each free atom, up to eight within 2 eV were run in every method. A d-block atom was also run from every high-spin filling of its s and d orbitals, and of their hybrids. Under about 100 eV, Hartree–Fock then made a like search of its own for the pair, and gives the lower of its two results. MP2 and CCSD(T) weren't run on that search's states. The turning point of a head-on collision with that energy in the centre-of-mass frame, by interpolating each method's energies. MP2 and CCSD(T) freeze the inner shells of heavy pairs. Hartree–Fock has no correlation, so it's also tallied apart. Pairs of noble gases missed our check against 26 curves of 14 pairs, which were fitted to the scattering of fast beams between 1954 and 1974, and mostly come from one review (Leonas, Sov. Phys. Usp. 15, 266 (1973)). At the middles of those curves, from 0.4 to 78 eV, r²SCAN's closest approach is off by a mean 5.4% (the mark was 5%, the signed mean is +3.7% and the worst 13%), CCSD(T)'s by 5.4% and the ZBL formula's by 9.7%. In its changes between pairs, of a mean 0.61 Å, r²SCAN is off by 21% (the mark was a third), with the right sign in 219 of the 222 over 0.1 Å. Other pairs are unchecked."}, {"for": ["Tc"], "about": "All-electron calculations in PySCF, spin-unrestricted, with scalar relativity (spin-free X2C), Gaussian nuclei, density fitting and no spin–orbit coupling. The basis is Dyall's uncontracted all-electron triple-zeta one, to which we added even-tempered diffuse functions, and d and f functions in its gaps. It has no counterpoise correction. Of the functionals, r²SCAN is the main one, and only ωB97M-V has a term for dispersion. At each distance r²SCAN searched the spins and the numbers of filled σ, π, δ and φ orbitals, in the like double-zeta basis, with real orbitals and the symmetry C2v. It moved one electron at a time, tried the neighbouring distances' configurations and orbitals, and tried opposite spins on the two atoms. The other methods ranked up to twelve of its configurations within 2 eV of its lowest, in that basis. Its own lowest few and each of theirs were then run in the triple-zeta basis, where each method gives its lowest. They all start from r²SCAN's orbitals, so they can miss a state that it puts higher or lacks, as where Hartree–Fock would part the two spins further, or slide into another of the same symmetry. No solution's stability was tested, so one may be a saddle point, and too high. For each free atom, up to eight within 2 eV were run in every method. A d-block atom was also run from every high-spin filling of its s and d orbitals, and of their hybrids. Under about 100 eV, Hartree–Fock then made a like search of its own for the pair, and gives the lower of its two results. MP2 and CCSD(T) weren't run on that search's states. Since r²SCAN doesn't keep Tc's d⁵s², every method, with MP2 and CCSD(T), was also run under about 15 eV from the free atoms' Hartree–Fock orbitals, with Tc in that state and any spins opposed, and gives its lowest result. The turning point of a head-on collision with that energy in the centre-of-mass frame, by interpolating each method's energies. MP2 and CCSD(T) freeze the inner shells of heavy pairs. Hartree–Fock has no correlation, so it's also tallied apart. Pairs of noble gases missed our check against 26 curves of 14 pairs, which were fitted to the scattering of fast beams between 1954 and 1974, and mostly come from one review (Leonas, Sov. Phys. Usp. 15, 266 (1973)). At the middles of those curves, from 0.4 to 78 eV, r²SCAN's closest approach is off by a mean 5.4% (the mark was 5%, the signed mean is +3.7% and the worst 13%), CCSD(T)'s by 5.4% and the ZBL formula's by 9.7%. In its changes between pairs, of a mean 0.61 Å, r²SCAN is off by 21% (the mark was a third), with the right sign in 219 of the 222 over 0.1 Å. Other pairs are unchecked."}], "members": [{"member": "H", "r²SCAN": 0.427, "LDA": 0.425, "PBE0": 0.426, "ωB97M-V": 0.427, "Hartree–Fock": 0.429, "MP2": 0.426, "CCSD(T)": 0.427}, {"member": "He", "r²SCAN": 0.533, "LDA": 0.529, "PBE0": 0.532, "ωB97M-V": 0.533, "Hartree–Fock": 0.538, "MP2": 0.532, "CCSD(T)": 0.533}, {"member": "Li", "r²SCAN": 0.609, "LDA": 0.604, "PBE0": 0.609, "ωB97M-V": 0.61, "Hartree–Fock": 0.62, "MP2": 0.609, "CCSD(T)": 0.611}, {"member": "Be", "r²SCAN": 0.655, "LDA": 0.648, "PBE0": 0.655, "ωB97M-V": 0.656, "Hartree–Fock": 0.665, "MP2": 0.653, "CCSD(T)": 0.657}, {"member": "B", "r²SCAN": 0.676, "LDA": 0.67, "PBE0": 0.676, "ωB97M-V": 0.677, "Hartree–Fock": 0.687, "MP2": 0.675, "CCSD(T)": 0.678}, {"member": "C", "r²SCAN": 0.69, "LDA": 0.684, "PBE0": 0.691, "ωB97M-V": 0.691, "Hartree–Fock": 0.701, "MP2": 0.687, "CCSD(T)": 0.692}, {"member": "N", "r²SCAN": 0.701, "LDA": 0.695, "PBE0": 0.701, "ωB97M-V": 0.702, "Hartree–Fock": 0.711, "MP2": 0.699, "CCSD(T)": 0.702}, {"member": "O", "r²SCAN": 0.719, "LDA": 0.713, "PBE0": 0.719, "ωB97M-V": 0.72, "Hartree–Fock": 0.727, "MP2": 0.717, "CCSD(T)": 0.72}, {"member": "F", "r²SCAN": 0.755, "LDA": 0.749, "PBE0": 0.756, "ωB97M-V": 0.757, "Hartree–Fock": 0.765, "MP2": 0.754, "CCSD(T)": 0.758}, {"member": "Ne", "r²SCAN": 0.817, "LDA": 0.809, "PBE0": 0.817, "ωB97M-V": 0.818, "Hartree–Fock": 0.829, "MP2": 0.817, "CCSD(T)": 0.819}, {"member": "Na", "r²SCAN": 0.855, "LDA": 0.846, "PBE0": 0.855, "ωB97M-V": 0.856, "Hartree–Fock": 0.871, "MP2": 0.854, "CCSD(T)": 0.857}, {"member": "Mg", "r²SCAN": 0.877, "LDA": 0.869, "PBE0": 0.878, "ωB97M-V": 0.879, "Hartree–Fock": 0.892, "MP2": 0.876, "CCSD(T)": 0.88}, {"member": "Al", "r²SCAN": 0.883, "LDA": 0.876, "PBE0": 0.883, "ωB97M-V": 0.884, "Hartree–Fock": 0.897, "MP2": 0.881, "CCSD(T)": 0.885}, {"member": "Si", "r²SCAN": 0.884, "LDA": 0.877, "PBE0": 0.885, "ωB97M-V": 0.885, "Hartree–Fock": 0.898, "MP2": 0.881, "CCSD(T)": 0.886}, {"member": "P", "r²SCAN": 0.884, "LDA": 0.877, "PBE0": 0.885, "ωB97M-V": 0.886, "Hartree–Fock": 0.9, "MP2": 0.882, "CCSD(T)": 0.887}, {"member": "S", "r²SCAN": 0.883, "LDA": 0.876, "PBE0": 0.884, "ωB97M-V": 0.885, "Hartree–Fock": 0.9, "MP2": 0.88, "CCSD(T)": 0.886}, {"member": "Cl", "r²SCAN": 0.89, "LDA": 0.882, "PBE0": 0.891, "ωB97M-V": 0.892, "Hartree–Fock": 0.908, "MP2": 0.885, "CCSD(T)": 0.892}, {"member": "Ar", "r²SCAN": 0.907, "LDA": 0.898, "PBE0": 0.908, "ωB97M-V": 0.909, "Hartree–Fock": 0.926, "MP2": 0.902, "CCSD(T)": 0.909}, {"member": "K", "r²SCAN": 0.905, "LDA": 0.897, "PBE0": 0.906, "ωB97M-V": 0.908, "Hartree–Fock": 0.926, "MP2": 0.901, "CCSD(T)": 0.909}, {"member": "Ca", "r²SCAN": 0.892, "LDA": 0.884, "PBE0": 0.894, "ωB97M-V": 0.896, "Hartree–Fock": 0.914, "MP2": 0.889, "CCSD(T)": 0.897}, {"member": "Sc", "r²SCAN": 0.879, "LDA": 0.872, "PBE0": 0.88, "ωB97M-V": 0.883, "Hartree–Fock": 0.897, "MP2": 0.876, "CCSD(T)": 0.883}, {"member": "Ti", "r²SCAN": 0.873, "LDA": 0.865, "PBE0": 0.873, "ωB97M-V": 0.875, "Hartree–Fock": 0.889, "MP2": 0.868, "CCSD(T)": 0.875}, {"member": "V", "r²SCAN": 0.875, "LDA": 0.868, "PBE0": 0.876, "ωB97M-V": 0.877, "Hartree–Fock": 0.892, "MP2": 0.869, "CCSD(T)": 0.877}, {"member": "Cr", "r²SCAN": 0.885, "LDA": 0.878, "PBE0": 0.886, "ωB97M-V": 0.887, "Hartree–Fock": 0.903, "MP2": 0.878, "CCSD(T)": 0.887}, {"member": "Mn", "r²SCAN": 0.891, "LDA": 0.885, "PBE0": 0.893, "ωB97M-V": 0.895, "Hartree–Fock": 0.912, "MP2": 0.887, "CCSD(T)": 0.895}, {"member": "Fe", "r²SCAN": 0.897, "LDA": 0.891, "PBE0": 0.899, "ωB97M-V": 0.9, "Hartree–Fock": 0.916, "MP2": 0.892, "CCSD(T)": 0.9}, {"member": "Co", "r²SCAN": 0.906, "LDA": 0.899, "PBE0": 0.907, "ωB97M-V": 0.909, "Hartree–Fock": 0.923, "MP2": 0.901, "CCSD(T)": 0.908}, {"member": "Ni", "r²SCAN": 0.92, "LDA": 0.915, "PBE0": 0.922, "ωB97M-V": 0.923, "Hartree–Fock": 0.937, "MP2": 0.917, "CCSD(T)": 0.923}, {"member": "Cu", "r²SCAN": 0.945, "LDA": 0.94, "PBE0": 0.947, "ωB97M-V": 0.949, "Hartree–Fock": 0.96, "MP2": 0.944, "CCSD(T)": 0.949}, {"member": "Ga", "r²SCAN": 0.983, "LDA": 0.977, "PBE0": 0.986, "ωB97M-V": 0.987, "Hartree–Fock": 1.001, "MP2": 0.983, "CCSD(T)": 0.988}, {"member": "Ge", "r²SCAN": 0.993, "LDA": 0.985, "PBE0": 0.995, "ωB97M-V": 0.996, "Hartree–Fock": 1.009, "MP2": 0.994, "CCSD(T)": 0.996}, {"member": "As", "r²SCAN": 1.0, "LDA": 0.992, "PBE0": 1.002, "ωB97M-V": 1.002, "Hartree–Fock": 1.016, "MP2": 1.005, "CCSD(T)": 1.006}, {"member": "Se", "r²SCAN": 1.003, "LDA": 0.996, "PBE0": 1.005, "ωB97M-V": 1.006, "Hartree–Fock": 1.02, "MP2": 0.998, "CCSD(T)": 1.006}, {"member": "Br", "r²SCAN": 1.012, "LDA": 1.004, "PBE0": 1.013, "ωB97M-V": 1.015, "Hartree–Fock": 1.029, "MP2": 1.006, "CCSD(T)": 1.014}, {"member": "Kr", "r²SCAN": 1.027, "LDA": 1.019, "PBE0": 1.028, "ωB97M-V": 1.03, "Hartree–Fock": 1.044, "MP2": 1.021, "CCSD(T)": 1.029}, {"member": "Rb", "r²SCAN": 1.022, "LDA": 1.014, "PBE0": 1.023, "ωB97M-V": 1.025, "Hartree–Fock": 1.041, "MP2": 1.018, "CCSD(T)": 1.025}, {"member": "Sr", "r²SCAN": 1.008, "LDA": 1.001, "PBE0": 1.009, "ωB97M-V": 1.011, "Hartree–Fock": 1.028, "MP2": 1.003, "CCSD(T)": 1.011}, {"member": "Y", "r²SCAN": 0.996, "LDA": 0.989, "PBE0": 0.996, "ωB97M-V": 0.998, "Hartree–Fock": 1.012, "MP2": 0.993, "CCSD(T)": 0.998}, {"member": "Zr", "r²SCAN": 0.988, "LDA": 0.981, "PBE0": 0.988, "ωB97M-V": 0.989, "Hartree–Fock": 1.003, "MP2": 0.982, "CCSD(T)": 0.989}, {"member": "Nb", "r²SCAN": 0.988, "LDA": 0.981, "PBE0": 0.988, "ωB97M-V": 0.989, "Hartree–Fock": 1.003, "MP2": 0.982, "CCSD(T)": 0.988}, {"member": "Mo", "r²SCAN": 0.994, "LDA": 0.987, "PBE0": 0.995, "ωB97M-V": 0.995, "Hartree–Fock": 1.01, "MP2": 0.988, "CCSD(T)": 0.995}, {"member": "Tc", "r²SCAN": 0.997, "LDA": 0.99, "PBE0": 0.997, "ωB97M-V": 0.998, "Hartree–Fock": 1.013, "MP2": 0.992, "CCSD(T)": 0.999}, {"member": "Ru", "r²SCAN": 1.003, "LDA": 0.996, "PBE0": 1.004, "ωB97M-V": 1.005, "Hartree–Fock": 1.017, "MP2": 0.999, "CCSD(T)": 1.005}, {"member": "Rh", "r²SCAN": 1.012, "LDA": 1.005, "PBE0": 1.013, "ωB97M-V": 1.014, "Hartree–Fock": 1.026, "MP2": 1.008, "CCSD(T)": 1.013}, {"member": "Pd", "r²SCAN": 1.029, "LDA": 1.023, "PBE0": 1.03, "ωB97M-V": 1.033, "Hartree–Fock": 1.042, "MP2": 1.027, "CCSD(T)": 1.031}, {"member": "Ag", "r²SCAN": 1.056, "LDA": 1.049, "PBE0": 1.058, "ωB97M-V": 1.059, "Hartree–Fock": 1.073, "MP2": 1.052, "CCSD(T)": 1.059}, {"member": "Cd", "r²SCAN": 1.083, "LDA": 1.076, "PBE0": 1.084, "ωB97M-V": 1.086, "Hartree–Fock": 1.098, "MP2": 1.082, "CCSD(T)": 1.087}, {"member": "In", "r²SCAN": 1.096, "LDA": 1.089, "PBE0": 1.098, "ωB97M-V": 1.1, "Hartree–Fock": 1.112, "MP2": 1.099, "CCSD(T)": 1.102}, {"member": "Sn", "r²SCAN": 1.103, "LDA": 1.095, "PBE0": 1.105, "ωB97M-V": 1.106, "Hartree–Fock": 1.121, "MP2": 1.104, "CCSD(T)": 1.108}, {"member": "Sb", "r²SCAN": 1.106, "LDA": 1.098, "PBE0": 1.108, "ωB97M-V": 1.109, "Hartree–Fock": 1.127, "MP2": 1.108, "CCSD(T)": 1.111}, {"member": "Te", "r²SCAN": 1.105, "LDA": 1.096, "PBE0": 1.107, "ωB97M-V": 1.109, "Hartree–Fock": 1.127, "MP2": 1.101, "CCSD(T)": 1.109}, {"member": "I", "r²SCAN": 1.106, "LDA": 1.097, "PBE0": 1.108, "ωB97M-V": 1.11, "Hartree–Fock": 1.128, "MP2": 1.11, "CCSD(T)": 1.114}, {"member": "Xe", "r²SCAN": 1.11, "LDA": 1.101, "PBE0": 1.112, "ωB97M-V": 1.114, "Hartree–Fock": 1.133, "MP2": 1.113, "CCSD(T)": 1.117}, {"member": "Cs", "r²SCAN": 1.096, "LDA": 1.087, "PBE0": 1.098, "ωB97M-V": 1.1, "Hartree–Fock": 1.122, "MP2": 1.095, "CCSD(T)": 1.102}, {"member": "Ba", "r²SCAN": 1.074, "LDA": 1.066, "PBE0": 1.077, "ωB97M-V": 1.079, "Hartree–Fock": 1.102, "MP2": 1.073, "CCSD(T)": 1.082}, {"member": "La", "r²SCAN": 1.051, "LDA": 1.043, "PBE0": 1.054, "ωB97M-V": 1.055, "Hartree–Fock": 1.078, "MP2": 1.053, "CCSD(T)": 1.06}, {"member": "Lu", "r²SCAN": 1.028, "LDA": 1.022, "PBE0": 1.031, "ωB97M-V": 1.032, "Hartree–Fock": 1.047, "MP2": 1.022, "CCSD(T)": 1.031}, {"member": "Hf", "r²SCAN": 1.029, "LDA": 1.022, "PBE0": 1.031, "ωB97M-V": 1.032, "Hartree–Fock": 1.046, "MP2": 1.023, "CCSD(T)": 1.03}, {"member": "Ta", "r²SCAN": 1.032, "LDA": 1.025, "PBE0": 1.033, "ωB97M-V": 1.035, "Hartree–Fock": 1.048, "MP2": 1.026, "CCSD(T)": 1.033}, {"member": "W", "r²SCAN": 1.039, "LDA": 1.032, "PBE0": 1.041, "ωB97M-V": 1.041, "Hartree–Fock": 1.057, "MP2": 1.03, "CCSD(T)": 1.039}, {"member": "Re", "r²SCAN": 1.046, "LDA": 1.039, "PBE0": 1.047, "ωB97M-V": 1.049, "Hartree–Fock": 1.063, "MP2": 1.048, "CCSD(T)": 1.053}, {"member": "Os", "r²SCAN": 1.051, "LDA": 1.045, "PBE0": 1.052, "ωB97M-V": 1.054, "Hartree–Fock": 1.067, "MP2": 1.053, "CCSD(T)": 1.057}, {"member": "Ir", "r²SCAN": 1.06, "LDA": 1.053, "PBE0": 1.061, "ωB97M-V": 1.062, "Hartree–Fock": 1.075, "MP2": 1.06, "CCSD(T)": 1.064}, {"member": "Pt", "r²SCAN": 1.073, "LDA": 1.066, "PBE0": 1.074, "ωB97M-V": 1.076, "Hartree–Fock": 1.087, "MP2": 1.073, "CCSD(T)": 1.077}, {"member": "Au", "r²SCAN": 1.097, "LDA": 1.09, "PBE0": 1.098, "ωB97M-V": 1.1, "Hartree–Fock": 1.113, "MP2": 1.097, "CCSD(T)": 1.101}, {"member": "Hg", "r²SCAN": 1.126, "LDA": 1.119, "PBE0": 1.127, "ωB97M-V": 1.129, "Hartree–Fock": 1.142, "MP2": 1.127, "CCSD(T)": 1.131}, {"member": "Tl", "r²SCAN": 1.139, "LDA": 1.132, "PBE0": 1.141, "ωB97M-V": 1.143, "Hartree–Fock": 1.156, "MP2": 1.141, "CCSD(T)": 1.144}, {"member": "Pb", "r²SCAN": 1.15, "LDA": 1.141, "PBE0": 1.152, "ωB97M-V": 1.153, "Hartree–Fock": 1.169, "MP2": 1.151, "CCSD(T)": 1.155}, {"member": "Bi", "r²SCAN": 1.156, "LDA": 1.147, "PBE0": 1.157, "ωB97M-V": 1.159, "Hartree–Fock": 1.178, "MP2": 1.155, "CCSD(T)": 1.16}], "agreement": {"margin": 0.005, "all methods but Hartree–Fock": {"on_each_member's_sign": {"agree": 69, "disagree": 0}, "on_each_pair's_order": {"agree": 2237, "disagree": 0, "too_close_to_tell": 109}}, "all methods": {"on_each_member's_sign": {"agree": 69, "disagree": 0}, "on_each_pair's_order": {"agree": 2230, "disagree": 0, "too_close_to_tell": 116}}, "LDA against r²SCAN": {"on_each_member's_sign": {"agree": 69, "disagree": 0}, "on_each_pair's_order": {"agree": 2264, "disagree": 0, "too_close_to_tell": 82}, "mean_difference": -0.00709, "mean_absolute_difference_as_percent_of_the_mean_size": 0.7, "mean_absolute_difference_in_changes_between_members_as_percent_of_their_mean_size": 0.8}, "PBE0 against r²SCAN": {"on_each_member's_sign": {"agree": 69, "disagree": 0}, "on_each_pair's_order": {"agree": 2266, "disagree": 0, "too_close_to_tell": 80}, "mean_difference": 0.00116, "mean_absolute_difference_as_percent_of_the_mean_size": 0.1, "mean_absolute_difference_in_changes_between_members_as_percent_of_their_mean_size": 0.6}, "ωB97M-V against r²SCAN": {"on_each_member's_sign": {"agree": 69, "disagree": 0}, "on_each_pair's_order": {"agree": 2265, "disagree": 0, "too_close_to_tell": 81}, "mean_difference": 0.00252, "mean_absolute_difference_as_percent_of_the_mean_size": 0.3, "mean_absolute_difference_in_changes_between_members_as_percent_of_their_mean_size": 0.8}, "MP2 against r²SCAN": {"on_each_member's_sign": {"agree": 69, "disagree": 0}, "on_each_pair's_order": {"agree": 2241, "disagree": 0, "too_close_to_tell": 105}, "mean_difference": -0.00222, "mean_absolute_difference_as_percent_of_the_mean_size": 0.3, "mean_absolute_difference_in_changes_between_members_as_percent_of_their_mean_size": 2.1}, "CCSD(T) against r²SCAN": {"on_each_member's_sign": {"agree": 69, "disagree": 0}, "on_each_pair's_order": {"agree": 2259, "disagree": 0, "too_close_to_tell": 87}, "mean_difference": 0.0032, "mean_absolute_difference_as_percent_of_the_mean_size": 0.3, "mean_absolute_difference_in_changes_between_members_as_percent_of_their_mean_size": 1.4}, "Hartree–Fock against r²SCAN": {"on_each_member's_sign": {"agree": 69, "disagree": 0}, "on_each_pair's_order": {"agree": 2256, "disagree": 0, "too_close_to_tell": 90}, "mean_difference": 0.0165, "mean_absolute_difference_as_percent_of_the_mean_size": 1.7, "mean_absolute_difference_in_changes_between_members_as_percent_of_their_mean_size": 2.9}}}, {"quantity": "the closest approach at 100 eV less the ZBL formula's, in % of that", "methods_and_checks": [{"for": ["H", "He", "Li", "Be", "B", "C", "N", "O", "F", "Ne", "Na", "Mg", "Al", "Si", "P", "S", "Cl", "Ar", "K", "Ca", "Sc", "Ti", "V", "Cr", "Mn", "Fe", "Co", "Ni", "Cu", "Ga", "Ge", "As", "Se", "Br", "Kr", "Rb", "Sr", "Y", "Zr", "Nb", "Mo", "Ru", "Rh", "Pd", "Ag", "Cd", "In", "Sn", "Sb", "Te", "I", "Xe", "Cs", "Ba", "La", "Lu", "Hf", "Ta", "W", "Re", "Os", "Ir", "Pt", "Au", "Hg", "Tl", "Pb", "Bi"], "about": "All-electron calculations in PySCF, spin-unrestricted, with scalar relativity (spin-free X2C), Gaussian nuclei, density fitting and no spin–orbit coupling. The basis is Dyall's uncontracted all-electron triple-zeta one, to which we added even-tempered diffuse functions, and d and f functions in its gaps. It has no counterpoise correction. Of the functionals, r²SCAN is the main one, and only ωB97M-V has a term for dispersion. At each distance r²SCAN searched the spins and the numbers of filled σ, π, δ and φ orbitals, in the like double-zeta basis, with real orbitals and the symmetry C2v. It moved one electron at a time, tried the neighbouring distances' configurations and orbitals, and tried opposite spins on the two atoms. The other methods ranked up to twelve of its configurations within 2 eV of its lowest, in that basis. Its own lowest few and each of theirs were then run in the triple-zeta basis, where each method gives its lowest. They all start from r²SCAN's orbitals, so they can miss a state that it puts higher or lacks, as where Hartree–Fock would part the two spins further, or slide into another of the same symmetry. No solution's stability was tested, so one may be a saddle point, and too high. For each free atom, up to eight within 2 eV were run in every method. A d-block atom was also run from every high-spin filling of its s and d orbitals, and of their hybrids. Under about 100 eV, Hartree–Fock then made a like search of its own for the pair, and gives the lower of its two results. MP2 and CCSD(T) weren't run on that search's states. The turning point of a head-on collision with that energy in the centre-of-mass frame, by interpolating each method's energies. MP2 and CCSD(T) freeze the inner shells of heavy pairs. Hartree–Fock has no correlation, so it's also tallied apart. Pairs of noble gases missed our check against 26 curves of 14 pairs, which were fitted to the scattering of fast beams between 1954 and 1974, and mostly come from one review (Leonas, Sov. Phys. Usp. 15, 266 (1973)). At the middles of those curves, from 0.4 to 78 eV, r²SCAN's closest approach is off by a mean 5.4% (the mark was 5%, the signed mean is +3.7% and the worst 13%), CCSD(T)'s by 5.4% and the ZBL formula's by 9.7%. In its changes between pairs, of a mean 0.61 Å, r²SCAN is off by 21% (the mark was a third), with the right sign in 219 of the 222 over 0.1 Å. Other pairs are unchecked."}, {"for": ["Tc"], "about": "All-electron calculations in PySCF, spin-unrestricted, with scalar relativity (spin-free X2C), Gaussian nuclei, density fitting and no spin–orbit coupling. The basis is Dyall's uncontracted all-electron triple-zeta one, to which we added even-tempered diffuse functions, and d and f functions in its gaps. It has no counterpoise correction. Of the functionals, r²SCAN is the main one, and only ωB97M-V has a term for dispersion. At each distance r²SCAN searched the spins and the numbers of filled σ, π, δ and φ orbitals, in the like double-zeta basis, with real orbitals and the symmetry C2v. It moved one electron at a time, tried the neighbouring distances' configurations and orbitals, and tried opposite spins on the two atoms. The other methods ranked up to twelve of its configurations within 2 eV of its lowest, in that basis. Its own lowest few and each of theirs were then run in the triple-zeta basis, where each method gives its lowest. They all start from r²SCAN's orbitals, so they can miss a state that it puts higher or lacks, as where Hartree–Fock would part the two spins further, or slide into another of the same symmetry. No solution's stability was tested, so one may be a saddle point, and too high. For each free atom, up to eight within 2 eV were run in every method. A d-block atom was also run from every high-spin filling of its s and d orbitals, and of their hybrids. Under about 100 eV, Hartree–Fock then made a like search of its own for the pair, and gives the lower of its two results. MP2 and CCSD(T) weren't run on that search's states. Since r²SCAN doesn't keep Tc's d⁵s², every method, with MP2 and CCSD(T), was also run under about 15 eV from the free atoms' Hartree–Fock orbitals, with Tc in that state and any spins opposed, and gives its lowest result. The turning point of a head-on collision with that energy in the centre-of-mass frame, by interpolating each method's energies. MP2 and CCSD(T) freeze the inner shells of heavy pairs. Hartree–Fock has no correlation, so it's also tallied apart. Pairs of noble gases missed our check against 26 curves of 14 pairs, which were fitted to the scattering of fast beams between 1954 and 1974, and mostly come from one review (Leonas, Sov. Phys. Usp. 15, 266 (1973)). At the middles of those curves, from 0.4 to 78 eV, r²SCAN's closest approach is off by a mean 5.4% (the mark was 5%, the signed mean is +3.7% and the worst 13%), CCSD(T)'s by 5.4% and the ZBL formula's by 9.7%. In its changes between pairs, of a mean 0.61 Å, r²SCAN is off by 21% (the mark was a third), with the right sign in 219 of the 222 over 0.1 Å. Other pairs are unchecked."}], "members": [{"member": "H", "r²SCAN": -8.0, "LDA": -8.4, "PBE0": -8.0, "ωB97M-V": -8.0, "Hartree–Fock": -7.4, "MP2": -8.2, "CCSD(T)": -7.9}, {"member": "He", "r²SCAN": -8.2, "LDA": -8.9, "PBE0": -8.4, "ωB97M-V": -8.2, "Hartree–Fock": -7.3, "MP2": -8.4, "CCSD(T)": -8.2}, {"member": "Li", "r²SCAN": -6.7, "LDA": -7.5, "PBE0": -6.7, "ωB97M-V": -6.6, "Hartree–Fock": -5.0, "MP2": -6.8, "CCSD(T)": -6.4}, {"member": "Be", "r²SCAN": -7.2, "LDA": -8.0, "PBE0": -7.1, "ωB97M-V": -7.0, "Hartree–Fock": -5.7, "MP2": -7.4, "CCSD(T)": -6.8}, {"member": "B", "r²SCAN": -9.4, "LDA": -10.3, "PBE0": -9.4, "ωB97M-V": -9.2, "Hartree–Fock": -7.9, "MP2": -9.6, "CCSD(T)": -9.1}, {"member": "C", "r²SCAN": -11.5, "LDA": -12.3, "PBE0": -11.4, "ωB97M-V": -11.4, "Hartree–Fock": -10.1, "MP2": -11.8, "CCSD(T)": -11.2}, {"member": "N", "r²SCAN": -13.3, "LDA": -13.9, "PBE0": -13.3, "ωB97M-V": -13.2, "Hartree–Fock": -12.1, "MP2": -13.5, "CCSD(T)": -13.1}, {"member": "O", "r²SCAN": -13.7, "LDA": -14.3, "PBE0": -13.7, "ωB97M-V": -13.5, "Hartree–Fock": -12.7, "MP2": -13.9, "CCSD(T)": -13.6}, {"member": "F", "r²SCAN": -11.6, "LDA": -12.3, "PBE0": -11.5, "ωB97M-V": -11.4, "Hartree–Fock": -10.5, "MP2": -11.7, "CCSD(T)": -11.3}, {"member": "Ne", "r²SCAN": -6.5, "LDA": -7.3, "PBE0": -6.5, "ωB97M-V": -6.3, "Hartree–Fock": -5.1, "MP2": -6.5, "CCSD(T)": -6.2}, {"member": "Na", "r²SCAN": -4.0, "LDA": -4.9, "PBE0": -4.0, "ωB97M-V": -3.9, "Hartree–Fock": -2.2, "MP2": -4.1, "CCSD(T)": -3.8}, {"member": "Mg", "r²SCAN": -3.2, "LDA": -4.1, "PBE0": -3.1, "ωB97M-V": -3.0, "Hartree–Fock": -1.6, "MP2": -3.4, "CCSD(T)": -2.9}, {"member": "Al", "r²SCAN": -4.1, "LDA": -4.9, "PBE0": -4.0, "ωB97M-V": -3.9, "Hartree–Fock": -2.6, "MP2": -4.3, "CCSD(T)": -3.9}, {"member": "Si", "r²SCAN": -5.3, "LDA": -6.1, "PBE0": -5.3, "ωB97M-V": -5.2, "Hartree–Fock": -3.9, "MP2": -5.6, "CCSD(T)": -5.2}, {"member": "P", "r²SCAN": -6.5, "LDA": -7.3, "PBE0": -6.4, "ωB97M-V": -6.3, "Hartree–Fock": -4.9, "MP2": -6.7, "CCSD(T)": -6.3}, {"member": "S", "r²SCAN": -7.7, "LDA": -8.5, "PBE0": -7.6, "ωB97M-V": -7.5, "Hartree–Fock": -6.0, "MP2": -8.1, "CCSD(T)": -7.5}, {"member": "Cl", "r²SCAN": -8.0, "LDA": -8.8, "PBE0": -7.9, "ωB97M-V": -7.8, "Hartree–Fock": -6.2, "MP2": -8.5, "CCSD(T)": -7.8}, {"member": "Ar", "r²SCAN": -7.2, "LDA": -8.2, "PBE0": -7.1, "ωB97M-V": -7.0, "Hartree–Fock": -5.3, "MP2": -7.8, "CCSD(T)": -7.0}, {"member": "K", "r²SCAN": -8.3, "LDA": -9.2, "PBE0": -8.2, "ωB97M-V": -8.0, "Hartree–Fock": -6.1, "MP2": -8.7, "CCSD(T)": -7.9}, {"member": "Ca", "r²SCAN": -10.4, "LDA": -11.2, "PBE0": -10.2, "ωB97M-V": -10.0, "Hartree–Fock": -8.2, "MP2": -10.7, "CCSD(T)": -10.0}, {"member": "Sc", "r²SCAN": -12.4, "LDA": -13.1, "PBE0": -12.3, "ωB97M-V": -12.1, "Hartree–Fock": -10.7, "MP2": -12.8, "CCSD(T)": -12.0}, {"member": "Ti", "r²SCAN": -13.8, "LDA": -14.5, "PBE0": -13.7, "ωB97M-V": -13.5, "Hartree–Fock": -12.1, "MP2": -14.3, "CCSD(T)": -13.5}, {"member": "V", "r²SCAN": -14.2, "LDA": -14.8, "PBE0": -14.1, "ωB97M-V": -14.0, "Hartree–Fock": -12.5, "MP2": -14.8, "CCSD(T)": -14.0}, {"member": "Cr", "r²SCAN": -13.8, "LDA": -14.5, "PBE0": -13.7, "ωB97M-V": -13.6, "Hartree–Fock": -12.1, "MP2": -14.4, "CCSD(T)": -13.6}, {"member": "Mn", "r²SCAN": -13.7, "LDA": -14.4, "PBE0": -13.6, "ωB97M-V": -13.4, "Hartree–Fock": -11.7, "MP2": -14.2, "CCSD(T)": -13.4}, {"member": "Fe", "r²SCAN": -13.7, "LDA": -14.4, "PBE0": -13.6, "ωB97M-V": -13.4, "Hartree–Fock": -11.9, "MP2": -14.2, "CCSD(T)": -13.4}, {"member": "Co", "r²SCAN": -13.4, "LDA": -14.0, "PBE0": -13.3, "ωB97M-V": -13.1, "Hartree–Fock": -11.7, "MP2": -13.8, "CCSD(T)": -13.2}, {"member": "Ni", "r²SCAN": -12.5, "LDA": -13.1, "PBE0": -12.4, "ωB97M-V": -12.2, "Hartree–Fock": -10.9, "MP2": -12.9, "CCSD(T)": -12.3}, {"member": "Cu", "r²SCAN": -10.6, "LDA": -11.1, "PBE0": -10.5, "ωB97M-V": -10.3, "Hartree–Fock": -9.3, "MP2": -10.7, "CCSD(T)": -10.3}, {"member": "Ga", "r²SCAN": -8.0, "LDA": -8.6, "PBE0": -7.8, "ωB97M-V": -7.7, "Hartree–Fock": -6.3, "MP2": -8.0, "CCSD(T)": -7.6}, {"member": "Ge", "r²SCAN": -7.6, "LDA": -8.2, "PBE0": -7.4, "ωB97M-V": -7.3, "Hartree–Fock": -6.0, "MP2": -7.5, "CCSD(T)": -7.3}, {"member": "As", "r²SCAN": -7.3, "LDA": -8.0, "PBE0": -7.2, "ωB97M-V": -7.1, "Hartree–Fock": -5.8, "MP2": -6.9, "CCSD(T)": -6.8}, {"member": "Se", "r²SCAN": -7.4, "LDA": -8.1, "PBE0": -7.2, "ωB97M-V": -7.1, "Hartree–Fock": -5.9, "MP2": -7.9, "CCSD(T)": -7.2}, {"member": "Br", "r²SCAN": -7.0, "LDA": -7.7, "PBE0": -6.9, "ωB97M-V": -6.7, "Hartree–Fock": -5.4, "MP2": -7.5, "CCSD(T)": -6.8}, {"member": "Kr", "r²SCAN": -6.0, "LDA": -6.7, "PBE0": -5.9, "ωB97M-V": -5.8, "Hartree–Fock": -4.4, "MP2": -6.6, "CCSD(T)": -5.8}, {"member": "Rb", "r²SCAN": -6.8, "LDA": -7.5, "PBE0": -6.7, "ωB97M-V": -6.6, "Hartree–Fock": -5.1, "MP2": -7.2, "CCSD(T)": -6.6}, {"member": "Sr", "r²SCAN": -8.5, "LDA": -9.1, "PBE0": -8.3, "ωB97M-V": -8.2, "Hartree–Fock": -6.6, "MP2": -8.9, "CCSD(T)": -8.2}, {"member": "Y", "r²SCAN": -9.9, "LDA": -10.5, "PBE0": -9.8, "ωB97M-V": -9.7, "Hartree–Fock": -8.4, "MP2": -10.2, "CCSD(T)": -9.7}, {"member": "Zr", "r²SCAN": -10.9, "LDA": -11.6, "PBE0": -10.9, "ωB97M-V": -10.8, "Hartree–Fock": -9.6, "MP2": -11.4, "CCSD(T)": -10.8}, {"member": "Nb", "r²SCAN": -11.2, "LDA": -11.9, "PBE0": -11.2, "ωB97M-V": -11.1, "Hartree–Fock": -9.9, "MP2": -11.7, "CCSD(T)": -11.2}, {"member": "Mo", "r²SCAN": -11.0, "LDA": -11.6, "PBE0": -10.9, "ωB97M-V": -10.9, "Hartree–Fock": -9.6, "MP2": -11.5, "CCSD(T)": -10.9}, {"member": "Tc", "r²SCAN": -11.0, "LDA": -11.7, "PBE0": -11.0, "ωB97M-V": -10.9, "Hartree–Fock": -9.6, "MP2": -11.4, "CCSD(T)": -10.8}, {"member": "Ru", "r²SCAN": -10.7, "LDA": -11.4, "PBE0": -10.7, "ωB97M-V": -10.6, "Hartree–Fock": -9.5, "MP2": -11.1, "CCSD(T)": -10.6}, {"member": "Rh", "r²SCAN": -10.2, "LDA": -10.8, "PBE0": -10.2, "ωB97M-V": -10.0, "Hartree–Fock": -9.0, "MP2": -10.6, "CCSD(T)": -10.1}, {"member": "Pd", "r²SCAN": -9.0, "LDA": -9.5, "PBE0": -8.9, "ωB97M-V": -8.6, "Hartree–Fock": -7.9, "MP2": -9.2, "CCSD(T)": -8.8}, {"member": "Ag", "r²SCAN": -6.9, "LDA": -7.5, "PBE0": -6.7, "ωB97M-V": -6.6, "Hartree–Fock": -5.4, "MP2": -7.2, "CCSD(T)": -6.6}, {"member": "Cd", "r²SCAN": -4.8, "LDA": -5.3, "PBE0": -4.6, "ωB97M-V": -4.4, "Hartree–Fock": -3.4, "MP2": -4.8, "CCSD(T)": -4.4}, {"member": "In", "r²SCAN": -3.8, "LDA": -4.5, "PBE0": -3.7, "ωB97M-V": -3.5, "Hartree–Fock": -2.4, "MP2": -3.6, "CCSD(T)": -3.3}, {"member": "Sn", "r²SCAN": -3.5, "LDA": -4.2, "PBE0": -3.4, "ωB97M-V": -3.2, "Hartree–Fock": -1.9, "MP2": -3.4, "CCSD(T)": -3.1}, {"member": "Sb", "r²SCAN": -3.5, "LDA": -4.2, "PBE0": -3.3, "ωB97M-V": -3.2, "Hartree–Fock": -1.7, "MP2": -3.3, "CCSD(T)": -3.0}, {"member": "Te", "r²SCAN": -3.8, "LDA": -4.6, "PBE0": -3.6, "ωB97M-V": -3.5, "Hartree–Fock": -1.9, "MP2": -4.1, "CCSD(T)": -3.5}, {"member": "I", "r²SCAN": -3.9, "LDA": -4.7, "PBE0": -3.8, "ωB97M-V": -3.6, "Hartree–Fock": -2.1, "MP2": -3.6, "CCSD(T)": -3.3}, {"member": "Xe", "r²SCAN": -3.8, "LDA": -4.7, "PBE0": -3.7, "ωB97M-V": -3.5, "Hartree–Fock": -1.9, "MP2": -3.6, "CCSD(T)": -3.2}, {"member": "Cs", "r²SCAN": -5.3, "LDA": -6.0, "PBE0": -5.1, "ωB97M-V": -4.9, "Hartree–Fock": -3.0, "MP2": -5.4, "CCSD(T)": -4.8}, {"member": "Ba", "r²SCAN": -7.4, "LDA": -8.1, "PBE0": -7.1, "ωB97M-V": -7.0, "Hartree–Fock": -5.0, "MP2": -7.5, "CCSD(T)": -6.7}, {"member": "La", "r²SCAN": -9.6, "LDA": -10.3, "PBE0": -9.3, "ωB97M-V": -9.2, "Hartree–Fock": -7.3, "MP2": -9.4, "CCSD(T)": -8.8}, {"member": "Lu", "r²SCAN": -13.9, "LDA": -14.4, "PBE0": -13.7, "ωB97M-V": -13.5, "Hartree–Fock": -12.3, "MP2": -14.4, "CCSD(T)": -13.6}, {"member": "Hf", "r²SCAN": -14.0, "LDA": -14.5, "PBE0": -13.8, "ωB97M-V": -13.7, "Hartree–Fock": -12.5, "MP2": -14.4, "CCSD(T)": -13.9}, {"member": "Ta", "r²SCAN": -13.8, "LDA": -14.4, "PBE0": -13.7, "ωB97M-V": -13.6, "Hartree–Fock": -12.5, "MP2": -14.3, "CCSD(T)": -13.8}, {"member": "W", "r²SCAN": -13.4, "LDA": -13.9, "PBE0": -13.2, "ωB97M-V": -13.2, "Hartree–Fock": -11.9, "MP2": -14.1, "CCSD(T)": -13.4}, {"member": "Re", "r²SCAN": -12.9, "LDA": -13.5, "PBE0": -12.8, "ωB97M-V": -12.7, "Hartree–Fock": -11.5, "MP2": -12.7, "CCSD(T)": -12.4}, {"member": "Os", "r²SCAN": -12.6, "LDA": -13.2, "PBE0": -12.5, "ωB97M-V": -12.4, "Hartree–Fock": -11.3, "MP2": -12.5, "CCSD(T)": -12.2}, {"member": "Ir", "r²SCAN": -12.0, "LDA": -12.6, "PBE0": -12.0, "ωB97M-V": -11.9, "Hartree–Fock": -10.8, "MP2": -12.0, "CCSD(T)": -11.7}, {"member": "Pt", "r²SCAN": -11.1, "LDA": -11.6, "PBE0": -11.0, "ωB97M-V": -10.9, "Hartree–Fock": -9.9, "MP2": -11.1, "CCSD(T)": -10.8}, {"member": "Au", "r²SCAN": -9.3, "LDA": -9.8, "PBE0": -9.1, "ωB97M-V": -9.0, "Hartree–Fock": -7.9, "MP2": -9.2, "CCSD(T)": -8.9}, {"member": "Hg", "r²SCAN": -7.0, "LDA": -7.6, "PBE0": -6.9, "ωB97M-V": -6.7, "Hartree–Fock": -5.7, "MP2": -6.8, "CCSD(T)": -6.5}, {"member": "Tl", "r²SCAN": -6.0, "LDA": -6.6, "PBE0": -5.9, "ωB97M-V": -5.7, "Hartree–Fock": -4.6, "MP2": -5.9, "CCSD(T)": -5.6}, {"member": "Pb", "r²SCAN": -5.2, "LDA": -5.9, "PBE0": -5.1, "ωB97M-V": -5.0, "Hartree–Fock": -3.7, "MP2": -5.1, "CCSD(T)": -4.8}, {"member": "Bi", "r²SCAN": -4.9, "LDA": -5.7, "PBE0": -4.8, "ωB97M-V": -4.7, "Hartree–Fock": -3.0, "MP2": -5.0, "CCSD(T)": -4.5}], "agreement": {"margin": 0.5, "all methods but Hartree–Fock": {"on_each_member's_sign": {"agree": 69, "disagree": 0}, "on_each_pair's_order": {"agree": 2044, "disagree": 0, "too_close_to_tell": 302}}, "all methods": {"on_each_member's_sign": {"agree": 69, "disagree": 0}, "on_each_pair's_order": {"agree": 2008, "disagree": 5, "too_close_to_tell": 333}}, "LDA against r²SCAN": {"on_each_member's_sign": {"agree": 69, "disagree": 0}, "on_each_pair's_order": {"agree": 2081, "disagree": 0, "too_close_to_tell": 265}, "mean_difference": -0.684, "mean_absolute_difference_as_percent_of_the_mean_size": 7.7, "mean_absolute_difference_in_changes_between_members_as_percent_of_their_mean_size": 3.4}, "PBE0 against r²SCAN": {"on_each_member's_sign": {"agree": 69, "disagree": 0}, "on_each_pair's_order": {"agree": 2088, "disagree": 0, "too_close_to_tell": 258}, "mean_difference": 0.101, "mean_absolute_difference_as_percent_of_the_mean_size": 1.2, "mean_absolute_difference_in_changes_between_members_as_percent_of_their_mean_size": 2.1}, "ωB97M-V against r²SCAN": {"on_each_member's_sign": {"agree": 69, "disagree": 0}, "on_each_pair's_order": {"agree": 2085, "disagree": 0, "too_close_to_tell": 261}, "mean_difference": 0.233, "mean_absolute_difference_as_percent_of_the_mean_size": 2.6, "mean_absolute_difference_in_changes_between_members_as_percent_of_their_mean_size": 2.7}, "MP2 against r²SCAN": {"on_each_member's_sign": {"agree": 69, "disagree": 0}, "on_each_pair's_order": {"agree": 2065, "disagree": 0, "too_close_to_tell": 281}, "mean_difference": -0.217, "mean_absolute_difference_as_percent_of_the_mean_size": 3.3, "mean_absolute_difference_in_changes_between_members_as_percent_of_their_mean_size": 7.7}, "CCSD(T) against r²SCAN": {"on_each_member's_sign": {"agree": 69, "disagree": 0}, "on_each_pair's_order": {"agree": 2080, "disagree": 0, "too_close_to_tell": 266}, "mean_difference": 0.29, "mean_absolute_difference_as_percent_of_the_mean_size": 3.3, "mean_absolute_difference_in_changes_between_members_as_percent_of_their_mean_size": 4.6}, "Hartree–Fock against r²SCAN": {"on_each_member's_sign": {"agree": 69, "disagree": 0}, "on_each_pair's_order": {"agree": 2053, "disagree": 1, "too_close_to_tell": 292}, "mean_difference": 1.56, "mean_absolute_difference_as_percent_of_the_mean_size": 17.5, "mean_absolute_difference_in_changes_between_members_as_percent_of_their_mean_size": 9.2}}}, {"quantity": "the closest approach at 1000 eV, in Å", "methods_and_checks": [{"for": ["H", "He", "Li", "Be", "B", "C", "N", "O", "F", "Ne", "Na", "Mg", "Al", "Si", "P", "S", "Cl", "Ar", "K", "Ca", "Sc", "Ti", "V", "Cr", "Mn", "Fe", "Co", "Ni", "Cu", "Ga", "Ge", "As", "Se", "Br", "Kr", "Rb", "Sr", "Y", "Zr", "Nb", "Mo", "Ru", "Rh", "Pd", "Ag", "Cd", "In", "Sn", "Sb", "Te", "I", "Xe", "Cs", "Ba", "La", "Lu", "Hf", "Ta", "W", "Re", "Os", "Ir", "Pt", "Au", "Hg", "Tl", "Pb", "Bi"], "about": "All-electron calculations in PySCF, spin-unrestricted, with scalar relativity (spin-free X2C), Gaussian nuclei, density fitting and no spin–orbit coupling. The basis is Dyall's uncontracted all-electron triple-zeta one, to which we added even-tempered diffuse functions, and d and f functions in its gaps. It has no counterpoise correction. Of the functionals, r²SCAN is the main one, and only ωB97M-V has a term for dispersion. At each distance r²SCAN searched the spins and the numbers of filled σ, π, δ and φ orbitals, in the like double-zeta basis, with real orbitals and the symmetry C2v. It moved one electron at a time, tried the neighbouring distances' configurations and orbitals, and tried opposite spins on the two atoms. The other methods ranked up to twelve of its configurations within 2 eV of its lowest, in that basis. Its own lowest few and each of theirs were then run in the triple-zeta basis, where each method gives its lowest. They all start from r²SCAN's orbitals, so they can miss a state that it puts higher or lacks, as where Hartree–Fock would part the two spins further, or slide into another of the same symmetry. No solution's stability was tested, so one may be a saddle point, and too high. For each free atom, up to eight within 2 eV were run in every method. A d-block atom was also run from every high-spin filling of its s and d orbitals, and of their hybrids. Under about 100 eV, Hartree–Fock then made a like search of its own for the pair, and gives the lower of its two results. MP2 and CCSD(T) weren't run on that search's states. The turning point of a head-on collision with that energy in the centre-of-mass frame, by interpolating each method's energies. MP2 and CCSD(T) freeze the inner shells of heavy pairs. Hartree–Fock has no correlation, so it's also tallied apart. Pairs of noble gases missed our check against 26 curves of 14 pairs, which were fitted to the scattering of fast beams between 1954 and 1974, and mostly come from one review (Leonas, Sov. Phys. Usp. 15, 266 (1973)). At the middles of those curves, from 0.4 to 78 eV, r²SCAN's closest approach is off by a mean 5.4% (the mark was 5%, the signed mean is +3.7% and the worst 13%), CCSD(T)'s by 5.4% and the ZBL formula's by 9.7%. In its changes between pairs, of a mean 0.61 Å, r²SCAN is off by 21% (the mark was a third), with the right sign in 219 of the 222 over 0.1 Å. Other pairs are unchecked."}, {"for": ["Tc"], "about": "All-electron calculations in PySCF, spin-unrestricted, with scalar relativity (spin-free X2C), Gaussian nuclei, density fitting and no spin–orbit coupling. The basis is Dyall's uncontracted all-electron triple-zeta one, to which we added even-tempered diffuse functions, and d and f functions in its gaps. It has no counterpoise correction. Of the functionals, r²SCAN is the main one, and only ωB97M-V has a term for dispersion. At each distance r²SCAN searched the spins and the numbers of filled σ, π, δ and φ orbitals, in the like double-zeta basis, with real orbitals and the symmetry C2v. It moved one electron at a time, tried the neighbouring distances' configurations and orbitals, and tried opposite spins on the two atoms. The other methods ranked up to twelve of its configurations within 2 eV of its lowest, in that basis. Its own lowest few and each of theirs were then run in the triple-zeta basis, where each method gives its lowest. They all start from r²SCAN's orbitals, so they can miss a state that it puts higher or lacks, as where Hartree–Fock would part the two spins further, or slide into another of the same symmetry. No solution's stability was tested, so one may be a saddle point, and too high. For each free atom, up to eight within 2 eV were run in every method. A d-block atom was also run from every high-spin filling of its s and d orbitals, and of their hybrids. Under about 100 eV, Hartree–Fock then made a like search of its own for the pair, and gives the lower of its two results. MP2 and CCSD(T) weren't run on that search's states. Since r²SCAN doesn't keep Tc's d⁵s², every method, with MP2 and CCSD(T), was also run under about 15 eV from the free atoms' Hartree–Fock orbitals, with Tc in that state and any spins opposed, and gives its lowest result. The turning point of a head-on collision with that energy in the centre-of-mass frame, by interpolating each method's energies. MP2 and CCSD(T) freeze the inner shells of heavy pairs. Hartree–Fock has no correlation, so it's also tallied apart. Pairs of noble gases missed our check against 26 curves of 14 pairs, which were fitted to the scattering of fast beams between 1954 and 1974, and mostly come from one review (Leonas, Sov. Phys. Usp. 15, 266 (1973)). At the middles of those curves, from 0.4 to 78 eV, r²SCAN's closest approach is off by a mean 5.4% (the mark was 5%, the signed mean is +3.7% and the worst 13%), CCSD(T)'s by 5.4% and the ZBL formula's by 9.7%. In its changes between pairs, of a mean 0.61 Å, r²SCAN is off by 21% (the mark was a third), with the right sign in 219 of the 222 over 0.1 Å. Other pairs are unchecked."}], "members": [{"member": "H", "r²SCAN": 0.153, "LDA": 0.152, "PBE0": 0.153, "ωB97M-V": 0.153, "Hartree–Fock": 0.153, "MP2": 0.152, "CCSD(T)": 0.153}, {"member": "He", "r²SCAN": 0.219, "LDA": 0.219, "PBE0": 0.219, "ωB97M-V": 0.219, "Hartree–Fock": 0.219, "MP2": 0.219, "CCSD(T)": 0.219}, {"member": "Li", "r²SCAN": 0.259, "LDA": 0.259, "PBE0": 0.259, "ωB97M-V": 0.259, "Hartree–Fock": 0.26, "MP2": 0.259, "CCSD(T)": 0.259}, {"member": "Be", "r²SCAN": 0.288, "LDA": 0.288, "PBE0": 0.288, "ωB97M-V": 0.288, "Hartree–Fock": 0.289, "MP2": 0.288, "CCSD(T)": 0.288}, {"member": "B", "r²SCAN": 0.313, "LDA": 0.312, "PBE0": 0.313, "ωB97M-V": 0.313, "Hartree–Fock": 0.313, "MP2": 0.313, "CCSD(T)": 0.313}, {"member": "C", "r²SCAN": 0.335, "LDA": 0.334, "PBE0": 0.335, "ωB97M-V": 0.335, "Hartree–Fock": 0.335, "MP2": 0.335, "CCSD(T)": 0.335}, {"member": "N", "r²SCAN": 0.356, "LDA": 0.355, "PBE0": 0.356, "ωB97M-V": 0.356, "Hartree–Fock": 0.357, "MP2": 0.356, "CCSD(T)": 0.356}, {"member": "O", "r²SCAN": 0.376, "LDA": 0.375, "PBE0": 0.375, "ωB97M-V": 0.376, "Hartree–Fock": 0.376, "MP2": 0.376, "CCSD(T)": 0.376}, {"member": "F", "r²SCAN": 0.392, "LDA": 0.391, "PBE0": 0.392, "ωB97M-V": 0.392, "Hartree–Fock": 0.392, "MP2": 0.392, "CCSD(T)": 0.392}, {"member": "Ne", "r²SCAN": 0.404, "LDA": 0.403, "PBE0": 0.404, "ωB97M-V": 0.404, "Hartree–Fock": 0.404, "MP2": 0.404, "CCSD(T)": 0.404}, {"member": "Na", "r²SCAN": 0.415, "LDA": 0.414, "PBE0": 0.415, "ωB97M-V": 0.415, "Hartree–Fock": 0.416, "MP2": 0.415, "CCSD(T)": 0.415}, {"member": "Mg", "r²SCAN": 0.427, "LDA": 0.426, "PBE0": 0.426, "ωB97M-V": 0.427, "Hartree–Fock": 0.427, "MP2": 0.426, "CCSD(T)": 0.427}, {"member": "Al", "r²SCAN": 0.438, "LDA": 0.437, "PBE0": 0.438, "ωB97M-V": 0.438, "Hartree–Fock": 0.439, "MP2": 0.438, "CCSD(T)": 0.438}, {"member": "Si", "r²SCAN": 0.45, "LDA": 0.448, "PBE0": 0.45, "ωB97M-V": 0.45, "Hartree–Fock": 0.451, "MP2": 0.45, "CCSD(T)": 0.45}, {"member": "P", "r²SCAN": 0.46, "LDA": 0.458, "PBE0": 0.46, "ωB97M-V": 0.46, "Hartree–Fock": 0.461, "MP2": 0.46, "CCSD(T)": 0.46}, {"member": "S", "r²SCAN": 0.468, "LDA": 0.466, "PBE0": 0.467, "ωB97M-V": 0.468, "Hartree–Fock": 0.469, "MP2": 0.468, "CCSD(T)": 0.468}, {"member": "Cl", "r²SCAN": 0.475, "LDA": 0.474, "PBE0": 0.475, "ωB97M-V": 0.475, "Hartree–Fock": 0.476, "MP2": 0.475, "CCSD(T)": 0.475}, {"member": "Ar", "r²SCAN": 0.484, "LDA": 0.482, "PBE0": 0.483, "ωB97M-V": 0.484, "Hartree–Fock": 0.484, "MP2": 0.484, "CCSD(T)": 0.484}, {"member": "K", "r²SCAN": 0.491, "LDA": 0.49, "PBE0": 0.491, "ωB97M-V": 0.492, "Hartree–Fock": 0.492, "MP2": 0.492, "CCSD(T)": 0.492}, {"member": "Ca", "r²SCAN": 0.498, "LDA": 0.497, "PBE0": 0.498, "ωB97M-V": 0.499, "Hartree–Fock": 0.5, "MP2": 0.499, "CCSD(T)": 0.499}, {"member": "Sc", "r²SCAN": 0.503, "LDA": 0.502, "PBE0": 0.503, "ωB97M-V": 0.504, "Hartree–Fock": 0.505, "MP2": 0.504, "CCSD(T)": 0.504}, {"member": "Ti", "r²SCAN": 0.507, "LDA": 0.506, "PBE0": 0.507, "ωB97M-V": 0.507, "Hartree–Fock": 0.508, "MP2": 0.507, "CCSD(T)": 0.507}, {"member": "V", "r²SCAN": 0.509, "LDA": 0.507, "PBE0": 0.508, "ωB97M-V": 0.509, "Hartree–Fock": 0.509, "MP2": 0.508, "CCSD(T)": 0.509}, {"member": "Cr", "r²SCAN": 0.51, "LDA": 0.509, "PBE0": 0.51, "ωB97M-V": 0.51, "Hartree–Fock": 0.511, "MP2": 0.51, "CCSD(T)": 0.51}, {"member": "Mn", "r²SCAN": 0.512, "LDA": 0.511, "PBE0": 0.512, "ωB97M-V": 0.512, "Hartree–Fock": 0.513, "MP2": 0.512, "CCSD(T)": 0.512}, {"member": "Fe", "r²SCAN": 0.514, "LDA": 0.513, "PBE0": 0.514, "ωB97M-V": 0.515, "Hartree–Fock": 0.515, "MP2": 0.514, "CCSD(T)": 0.514}, {"member": "Co", "r²SCAN": 0.517, "LDA": 0.516, "PBE0": 0.517, "ωB97M-V": 0.518, "Hartree–Fock": 0.518, "MP2": 0.517, "CCSD(T)": 0.517}, {"member": "Ni", "r²SCAN": 0.521, "LDA": 0.52, "PBE0": 0.521, "ωB97M-V": 0.521, "Hartree–Fock": 0.521, "MP2": 0.521, "CCSD(T)": 0.521}, {"member": "Cu", "r²SCAN": 0.525, "LDA": 0.524, "PBE0": 0.525, "ωB97M-V": 0.525, "Hartree–Fock": 0.525, "MP2": 0.525, "CCSD(T)": 0.525}, {"member": "Ga", "r²SCAN": 0.535, "LDA": 0.534, "PBE0": 0.535, "ωB97M-V": 0.535, "Hartree–Fock": 0.535}, {"member": "Ge", "r²SCAN": 0.541, "LDA": 0.54, "PBE0": 0.541, "ωB97M-V": 0.541, "Hartree–Fock": 0.542}, {"member": "As", "r²SCAN": 0.549, "LDA": 0.548, "PBE0": 0.549, "ωB97M-V": 0.55, "Hartree–Fock": 0.55, "MP2": 0.55, "CCSD(T)": 0.55}, {"member": "Se", "r²SCAN": 0.557, "LDA": 0.556, "PBE0": 0.557, "ωB97M-V": 0.558, "Hartree–Fock": 0.559, "MP2": 0.557, "CCSD(T)": 0.558}, {"member": "Br", "r²SCAN": 0.565, "LDA": 0.564, "PBE0": 0.565, "ωB97M-V": 0.566, "Hartree–Fock": 0.567, "MP2": 0.565, "CCSD(T)": 0.566}, {"member": "Kr", "r²SCAN": 0.573, "LDA": 0.571, "PBE0": 0.572, "ωB97M-V": 0.573, "Hartree–Fock": 0.574, "MP2": 0.572, "CCSD(T)": 0.573}, {"member": "Rb", "r²SCAN": 0.578, "LDA": 0.576, "PBE0": 0.578, "ωB97M-V": 0.578, "Hartree–Fock": 0.579, "MP2": 0.578, "CCSD(T)": 0.578}, {"member": "Sr", "r²SCAN": 0.582, "LDA": 0.581, "PBE0": 0.582, "ωB97M-V": 0.583, "Hartree–Fock": 0.584, "MP2": 0.582, "CCSD(T)": 0.583}, {"member": "Y", "r²SCAN": 0.586, "LDA": 0.585, "PBE0": 0.586, "ωB97M-V": 0.586, "Hartree–Fock": 0.587}, {"member": "Zr", "r²SCAN": 0.59, "LDA": 0.589, "PBE0": 0.59, "ωB97M-V": 0.59, "Hartree–Fock": 0.591, "MP2": 0.59, "CCSD(T)": 0.591}, {"member": "Nb", "r²SCAN": 0.594, "LDA": 0.592, "PBE0": 0.593, "ωB97M-V": 0.594, "Hartree–Fock": 0.595, "MP2": 0.594, "CCSD(T)": 0.594}, {"member": "Mo", "r²SCAN": 0.596, "LDA": 0.595, "PBE0": 0.596, "ωB97M-V": 0.596, "Hartree–Fock": 0.598, "MP2": 0.596, "CCSD(T)": 0.597}, {"member": "Tc", "r²SCAN": 0.598, "LDA": 0.597, "PBE0": 0.598, "ωB97M-V": 0.598, "Hartree–Fock": 0.599, "MP2": 0.598, "CCSD(T)": 0.598}, {"member": "Ru", "r²SCAN": 0.599, "LDA": 0.598, "PBE0": 0.599, "ωB97M-V": 0.599, "Hartree–Fock": 0.6, "MP2": 0.599, "CCSD(T)": 0.6}, {"member": "Rh", "r²SCAN": 0.601, "LDA": 0.6, "PBE0": 0.601, "ωB97M-V": 0.601, "Hartree–Fock": 0.602, "MP2": 0.601, "CCSD(T)": 0.601}, {"member": "Pd", "r²SCAN": 0.603, "LDA": 0.602, "PBE0": 0.603, "ωB97M-V": 0.603, "Hartree–Fock": 0.603, "MP2": 0.603, "CCSD(T)": 0.603}, {"member": "Ag", "r²SCAN": 0.605, "LDA": 0.604, "PBE0": 0.605, "ωB97M-V": 0.606, "Hartree–Fock": 0.606, "MP2": 0.605, "CCSD(T)": 0.606}, {"member": "Cd", "r²SCAN": 0.608, "LDA": 0.607, "PBE0": 0.608, "ωB97M-V": 0.609, "Hartree–Fock": 0.609, "MP2": 0.609, "CCSD(T)": 0.609}, {"member": "In", "r²SCAN": 0.611, "LDA": 0.609, "PBE0": 0.611, "ωB97M-V": 0.611, "Hartree–Fock": 0.612}, {"member": "Sn", "r²SCAN": 0.613, "LDA": 0.612, "PBE0": 0.613, "ωB97M-V": 0.614, "Hartree–Fock": 0.615}, {"member": "Sb", "r²SCAN": 0.616, "LDA": 0.615, "PBE0": 0.616, "ωB97M-V": 0.616, "Hartree–Fock": 0.618}, {"member": "Te", "r²SCAN": 0.618, "LDA": 0.617, "PBE0": 0.618, "ωB97M-V": 0.619, "Hartree–Fock": 0.62, "MP2": 0.619, "CCSD(T)": 0.619}, {"member": "I", "r²SCAN": 0.621, "LDA": 0.619, "PBE0": 0.621, "ωB97M-V": 0.621, "Hartree–Fock": 0.622, "MP2": 0.622, "CCSD(T)": 0.622}, {"member": "Xe", "r²SCAN": 0.623, "LDA": 0.621, "PBE0": 0.622, "ωB97M-V": 0.623, "Hartree–Fock": 0.624, "MP2": 0.624, "CCSD(T)": 0.624}, {"member": "Cs", "r²SCAN": 0.624, "LDA": 0.622, "PBE0": 0.624, "ωB97M-V": 0.624, "Hartree–Fock": 0.626, "MP2": 0.624, "CCSD(T)": 0.625}, {"member": "Ba", "r²SCAN": 0.624, "LDA": 0.622, "PBE0": 0.624, "ωB97M-V": 0.624, "Hartree–Fock": 0.626, "MP2": 0.625, "CCSD(T)": 0.625}, {"member": "La", "r²SCAN": 0.623, "LDA": 0.621, "PBE0": 0.623, "ωB97M-V": 0.623, "Hartree–Fock": 0.626, "MP2": 0.624, "CCSD(T)": 0.624}, {"member": "Lu", "r²SCAN": 0.629, "LDA": 0.628, "PBE0": 0.629, "ωB97M-V": 0.629, "Hartree–Fock": 0.63}, {"member": "Hf", "r²SCAN": 0.632, "LDA": 0.631, "PBE0": 0.632, "ωB97M-V": 0.632, "Hartree–Fock": 0.633}, {"member": "Ta", "r²SCAN": 0.635, "LDA": 0.634, "PBE0": 0.635, "ωB97M-V": 0.635, "Hartree–Fock": 0.636}, {"member": "W", "r²SCAN": 0.638, "LDA": 0.636, "PBE0": 0.638, "ωB97M-V": 0.638, "Hartree–Fock": 0.639, "MP2": 0.637, "CCSD(T)": 0.637}, {"member": "Re", "r²SCAN": 0.64, "LDA": 0.639, "PBE0": 0.64, "ωB97M-V": 0.641, "Hartree–Fock": 0.641}, {"member": "Os", "r²SCAN": 0.643, "LDA": 0.642, "PBE0": 0.643, "ωB97M-V": 0.643, "Hartree–Fock": 0.644}, {"member": "Ir", "r²SCAN": 0.645, "LDA": 0.644, "PBE0": 0.645, "ωB97M-V": 0.646, "Hartree–Fock": 0.646}, {"member": "Pt", "r²SCAN": 0.648, "LDA": 0.647, "PBE0": 0.648, "ωB97M-V": 0.648, "Hartree–Fock": 0.649}, {"member": "Au", "r²SCAN": 0.651, "LDA": 0.65, "PBE0": 0.651, "ωB97M-V": 0.652, "Hartree–Fock": 0.652}, {"member": "Hg", "r²SCAN": 0.655, "LDA": 0.654, "PBE0": 0.655, "ωB97M-V": 0.655, "Hartree–Fock": 0.656}, {"member": "Tl", "r²SCAN": 0.658, "LDA": 0.657, "PBE0": 0.658, "ωB97M-V": 0.658, "Hartree–Fock": 0.659}, {"member": "Pb", "r²SCAN": 0.661, "LDA": 0.66, "PBE0": 0.661, "ωB97M-V": 0.661, "Hartree–Fock": 0.662}, {"member": "Bi", "r²SCAN": 0.664, "LDA": 0.663, "PBE0": 0.664, "ωB97M-V": 0.665, "Hartree–Fock": 0.666}], "agreement": {"margin": 0.005, "all methods but Hartree–Fock": {"on_each_member's_sign": {"agree": 69, "disagree": 0}, "on_each_pair's_order": {"agree": 2266, "disagree": 0, "too_close_to_tell": 80}}, "all methods": {"on_each_member's_sign": {"agree": 69, "disagree": 0}, "on_each_pair's_order": {"agree": 2264, "disagree": 0, "too_close_to_tell": 82}}, "LDA against r²SCAN": {"on_each_member's_sign": {"agree": 69, "disagree": 0}, "on_each_pair's_order": {"agree": 2266, "disagree": 0, "too_close_to_tell": 80}, "mean_difference": -0.00117, "mean_absolute_difference_as_percent_of_the_mean_size": 0.2, "mean_absolute_difference_in_changes_between_members_as_percent_of_their_mean_size": 0.3}, "PBE0 against r²SCAN": {"on_each_member's_sign": {"agree": 69, "disagree": 0}, "on_each_pair's_order": {"agree": 2270, "disagree": 0, "too_close_to_tell": 76}, "mean_difference": -0.000116, "mean_absolute_difference_as_percent_of_the_mean_size": 0.0, "mean_absolute_difference_in_changes_between_members_as_percent_of_their_mean_size": 0.2}, "ωB97M-V against r²SCAN": {"on_each_member's_sign": {"agree": 69, "disagree": 0}, "on_each_pair's_order": {"agree": 2267, "disagree": 0, "too_close_to_tell": 79}, "mean_difference": 0.000246, "mean_absolute_difference_as_percent_of_the_mean_size": 0.0, "mean_absolute_difference_in_changes_between_members_as_percent_of_their_mean_size": 0.3}, "MP2 against r²SCAN": {"on_each_member's_sign": {"agree": 51, "disagree": 0}, "on_each_pair's_order": {"agree": 1226, "disagree": 0, "too_close_to_tell": 49}, "mean_difference": 9.8e-05, "mean_absolute_difference_as_percent_of_the_mean_size": 0.1, "mean_absolute_difference_in_changes_between_members_as_percent_of_their_mean_size": 0.4}, "CCSD(T) against r²SCAN": {"on_each_member's_sign": {"agree": 51, "disagree": 0}, "on_each_pair's_order": {"agree": 1227, "disagree": 0, "too_close_to_tell": 48}, "mean_difference": 0.000333, "mean_absolute_difference_as_percent_of_the_mean_size": 0.1, "mean_absolute_difference_in_changes_between_members_as_percent_of_their_mean_size": 0.4}, "Hartree–Fock against r²SCAN": {"on_each_member's_sign": {"agree": 69, "disagree": 0}, "on_each_pair's_order": {"agree": 2268, "disagree": 0, "too_close_to_tell": 78}, "mean_difference": 0.001, "mean_absolute_difference_as_percent_of_the_mean_size": 0.2, "mean_absolute_difference_in_changes_between_members_as_percent_of_their_mean_size": 0.5}}}]}